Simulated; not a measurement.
{"formula": "LaSb", "space_group": "Fm-3m", "property": "relaxed structure and ground state", "method": {"name": "vdW-DF3-opt2", "program": "VASP 6.6.1", "in_general": "The crystal is relaxed with density functional theory in VASP, a plane-wave PAW code, using vdW-DF3-opt2, a nonlocal van der Waals functional, with spin. DFT starts from a learned potential's guess (PET-MAD or PET-OMat) where that lies near the starting structure, and from the starting structure too where the guess goes far. A few collinear magnetic orders are tried wherever a moment survives, and the relaxation keeps the starting symmetry unless such an order lowers it. All this is at 0 K, for perfectly ordered crystals, without zero-point energy, spin–orbit coupling or a Hubbard U. VASP gives the energies, forces and stresses, and our own optimiser moves the atoms and the cell, with the stress corrected for the finite cutoff."}, "structure": {"cell": {"a": 6.496}, "sites": [["La", "4a", 0, 0, 0], ["Sb", "4b", 0.5, 0.5, 0.5]], "relaxed_in": "vdW-DF3-opt2", "starting_structure": "a measured one from the Crystallography Open Database", "before_relaxation": {"space_group": "Fm-3m", "cell": {"a": 6.49}, "sites": [["La", "4a", 0, 0, 0], ["Sb", "4b", 0.5, 0.5, 0.5]]}}, "values": {"volume_Å3_per_atom": 34.26, "density_g_per_cm3": 6.32, "formation_energy_eV_per_atom": -1.284, "band_gap_eV": 0.0, "magnetic_order": "none"}, "measured": ["Measured at an unlisted temperature: a = 6.490 Å (Abdusalyamova et al., Journal of the Less-Common Metals 166, 221, 1990; COD 1537613). The relaxed volume is 0.3% larger."], "notes_on_the_results": {"notes": ["Relaxed LaSb: space group Fm-3m, 2 atoms in the primitive cell, 34.26 Å³ per atom, 6.32 g/cm³", "Neighbours: La has 6 Sb at 3.25 Å [octahedron]. Sb has 6 La at 3.25 Å [octahedron].", "Formation energy: −1.284 eV per atom, from double hcp La (space group P6_3/mmc) and rhombohedral Sb (space group R-3m).", "Magnetism: no moments. No lower state came from starting with parallel spins.", "Band gap (vdW-DF3-opt2): none, as the valence and conduction bands overlap, by at least 0.40 eV. The density of states at the Fermi level, averaged over about 0.1 eV, is 0.12 per eV per atom."]}, "run_times": {"this_calculation": ["VASP, vdW-DF3-opt2 single point, 3 runs (2 atoms, light settings): from 16 s (4×4×4 k-mesh, spin-polarised) to 31 s (8×8×8 k-mesh, spin-polarised) on 16 vCPUs (Intel Xeon), summing to 64 s.", "The learned potential PET-OMat, finite-difference Hessian to precondition DFT's relaxation, 2 runs (2 atoms): 8 s each on 4 vCPUs (Intel Xeon).", "VASP, vdW-DF3-opt2 relaxation, 2 runs (2 atoms): 66 s (9×9×9 k-mesh, 4 steps) and 74 s (12×12×12 k-mesh, 3 steps) on 16 vCPUs (Intel Xeon).", "VASP, vdW-DF3-opt2 single point with band energies (2 atoms, 9×9×9 k-mesh, bands at 259 k-points): 43 s on 16 vCPUs (AMD EPYC).", "Together these used 67 vCPU-minutes."]}}